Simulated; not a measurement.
{"formula": "KSbClF3", "space_group": "Pbca", "property": "spin–orbit splittings at the band edges", "method": {"name": "r²SCAN with spin–orbit coupling", "program": "dft", "known_error": "In our tests on 11 semiconductors with no atom heavier than tellurium, r²SCAN's split-off energies were typically 5% under the measured ones (in Carrier and Wei, arXiv:cond-mat/0403409), while its gaps are usually too narrow, and its spin splittings have had only one test against measurement (Sakano et al., arXiv:1205.3005)."}, "notes": ["The bands, and so the gap, were made self-consistent with spin–orbit coupling, with no atom moved.", "The crystal has an inversion, which with time reversal keeps every level twofold, so no band's spins are split.", "Coordinates of k are in the reciprocal axes of the conventional cell.", "The remaining notes are on the crystal's structure and ground state.", "The gap of a halide in r²SCAN is typically 25 to 35% too narrow, by our tests.", "With spin–orbit coupling a gap in r²SCAN is usually too narrow, so it needn't be nearer the real one than the gap without."], "caution": "The crystal's structure or ground state is in some doubt; see the notes after the results.", "structure": {"cell": {"a": 7.997, "b": 8.076, "c": 14.715}, "sites": [["K", "8c", 0.1814, 0.1964, 0.059], ["Sb", "8c", 0.1287, 0.0036, 0.3246], ["Cl", "8c", 0.0165, 0.1304, 0.8554], ["F", "8c", 0.1096, 0.7332, 0.8535], ["F", "8c", 0.1131, 0.4972, 0.1505], ["F", "8c", 0.1629, 0.0342, 0.4553]], "relaxed_in": "r²SCAN", "starting_structure": "a calculated one from the Materials Project"}, "values": {"r²SCAN_gap_without_the_coupling_eV": 5.11, "r²SCAN_gap_with_the_coupling_eV": 5.0, "valence_top_at": "zone-boundary point k = (0.5, 0, 0)", "conduction_bottom_at": "near k = (0.5, 0.42, 0.5)", "valence_spin_splitting_meV": 0, "valence_spin_splitting_coefficient_α_eV_Å": 0, "conduction_spin_splitting_meV": 0, "conduction_spin_splitting_coefficient_α_eV_Å": 0}, "ground_state": {"method": "r²SCAN", "program": "dft", "energy_above_hull_meV_per_atom": 0, "magnetic_order": "none"}, "notes_on_the_results": {"notes": ["Without the coupling, neither edge is a threefold level that lies clear of the other bands, so no split-off energy is given.", "The remaining notes are on the crystal's structure and ground state.", "The ground state's band edges weren't searched for again with spin–orbit coupling, so its gap with that may be too wide."]}, "run_times": {"this_property": ["r²SCAN+SOC single point with band energies (48 atoms, 18 k-points, with a search for the band edges over many further k-points): 64 s on 16 vCPUs (AMD EPYC)."]}}